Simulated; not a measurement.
{"formula": "Y5Ag4Ga", "space_group": "P4/mmm", "property": "relaxed structure and formation energy", "method": {"name": "r²SCAN", "program": "dft", "known_error": "On alloys and other crystals with few anions or none in our tests, it missed measured formation enthalpies by 0.05 eV per atom and volumes by 1.5% on average. Its competing phases and elements may have used any of our builds. Put on one zero, their energies agreed within 0.13 meV per atom in nine of ten, but about one magnetic run in fifty ended in another state."}, "notes": ["A learned potential took the relaxation's first steps, and DFT finished it. No distortion of lower symmetry was looked for, except any that an order of spins or orbitals brings, so the crystal may be unstable against one.", "The hull is built from a list of measured and predicted phases of these elements, in the same method. Most of those were relaxed by a learned potential and then loosely by DFT, which in a few left the potential's cell as it was.", "In our tests the cohesive energies of 22 transition metals missed by 0.4 eV per atom on average, and a compound carries its elements' errors in proportion.", "The states at the Fermi level are averaged over about 0.1 eV.", "A label such as Y1 counts that element's sites, in the structure's order.", "The formation energy is relative to hcp Y (ferromagnetic in r²SCAN, unlike the real metal; the moments lower that metal by about 40 meV per Y atom), fcc Ag and α-Ga.", "Our list of phases has no other structure of this formula, so none was compared."], "structure": {"cell": {"a": 3.606, "c": 18.148}, "sites": [["Y", "1a", 0, 0, 0], ["Y", "2g", 0, 0, 0.2013], ["Y", "2g", 0, 0, 0.4029], ["Ag", "2h", 0.5, 0.5, 0.0996], ["Ag", "2h", 0.5, 0.5, 0.3022], ["Ga", "1d", 0.5, 0.5, 0.5]], "relaxed_in": "r²SCAN", "before_relaxation": {"source": "a calculated one from the Alexandria database", "space_group": "P4/mmm", "cell": {"a": 3.615, "c": 18.331}, "sites": [["Y", "1a", 0, 0, 0], ["Y", "2g", 0, 0, 0.2021], ["Y", "2g", 0, 0, 0.4034], ["Ag", "2h", 0.5, 0.5, 0.1], ["Ag", "2h", 0.5, 0.5, 0.3028], ["Ga", "1d", 0.5, 0.5, 0.5]]}}, "values": {"formation_energy_eV_per_atom": -0.394, "energy_above_hull_meV_per_atom": 17, "cohesive_energy_eV_per_atom": 3.89, "band_gap_eV": 0.0, "states_at_fermi_level_per_eV_per_atom": 0.58, "unenhanced_sommerfeld_coefficient_mJ_per_K2_per_mol_of_atoms": 1.36, "density_g_per_cm3": 6.65, "volume_Å3_per_atom": 23.6, "magnetic_order": "none", "dimensions_of_bonding": 3, "is_polar": false, "nearest_neighbours_Å": {"Y–Ga": 3.1, "Y–Ag": 3.13}, "neighbours": {"Y1": "8 Ag at 3.13 Å and 6 Y (4 at 3.61 and 2 at 3.65 Å)", "Y2": "8 Ag (4 at 3.14 and 4 at 3.15 Å) and 6 Y (4 at 3.61, 1 at 3.65 and 1 at 3.66 Å)", "Y3": "4 Ga at 3.10 Å, 4 Ag at 3.14 Å and 6 Y (1 at 3.52, 4 at 3.61 and 1 at 3.66 Å)", "Ag1": "8 Y (4 at 3.13 and 4 at 3.15 Å) and 6 Ag (4 at 3.61, 1 at 3.62 and 1 at 3.68 Å)", "Ag2": "8 Y at 3.14 Å, 1 Ga at 3.59 Å and 5 Ag (4 at 3.61 and 1 at 3.68 Å)", "Ga": "8 Y at 3.10 Å [cube]"}, "shortest_distances_of_other_pairs_Å": {"Ga–Ga": 3.61}, "lowest_mixture_of_other_formulas": [{"formula": "YAg", "space_group": "Pm-3m", "share_of_atoms": 0.8, "formation_energy_eV_per_atom": -0.323, "structure_is_from": "the Materials Project"}, {"formula": "YGa", "space_group": "Cmcm", "share_of_atoms": 0.2, "formation_energy_eV_per_atom": -0.764, "structure_is_from": "the Materials Project"}], "energy_above_that_mixture_meV_per_atom": 17}, "notes_on_the_results": {"notes": ["The relaxed crystal is itself among the listed phases, one from Alexandria.", "No lower state came from starting with parallel or opposed spins."]}, "run_times": {"relaxation_and_ground_state": ["The learned potential PET-MAD, first guess at the structure, which DFT may not use (10 atoms): 9 s on 4 vCPUs (Intel Xeon).", "r²SCAN single point, 13 runs: from 10 s (10 atoms, 128 k-points, light settings) to 31 s (20 atoms, 64 k-points, spin-polarised, light settings) on 4 vCPUs (AMD EPYC), summing to 4.3 min.", "r²SCAN single point (20 atoms, 81 k-points, spin-polarised, light settings): 12 s on 16 vCPUs (AMD EPYC).", "r²SCAN relaxation (10 atoms, 162 k-points, 5 steps): 9 s on 16 vCPUs (AMD EPYC).", "r²SCAN single point with band energies (10 atoms, 256 k-points, bands at 124 k-points): 10 s on 16 vCPUs (AMD EPYC).", "Together these used 26 vCPU-minutes."]}}